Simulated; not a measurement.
{"formula": "CaPt3O6", "space_group": "Cmmm", "property": "point defect", "of": {"defect": "F on O's site", "site": ["O", "4j", 0, 0.1625, 0.5]}, "method": {"name": "HSE06 supercell at one k-point, with the atoms held where r²SCAN left them after a search in PBEsol, and corrected for its size", "program": "VASP 6.6.1, with our DFT code for the band gap and the permittivities, our DFT code for the step to the valence-band top, and pydefect 0.10.1 for the correction", "known_error": "Twenty donors' levels were 0.13 eV from measured ones on average, but the eight deeper than 0.1 eV were 0.3 off and the worst 1.2. Any check of this hybrid's levels against measurement, here or in the notes, used r²SCAN's step from the supercell's highest filled level to the valence-band top. None was repeated with the hybrid's own step, which is used here. That step is calculated in our DFT code, and is taken to be the same in VASP."}, "notes": ["Only the nearest neighbours are listed, so longer bonds may be left out."], "caution": "Some of these results are doubtful; see the notes after them.", "values": {"host_band_gap_eV": 1.11, "stable_charges": [1, 0], "further_charges_may_be_stable": true, "transition_levels": [{"charges": "+1/0", "above_valence_band_eV": null, "below_conduction_band_eV": null}]}, "structure": {"cell": {"a": 7.228, "b": 10.181, "c": 3.228}, "sites": [["Ca", "2a", 0, 0, 0], ["Pt", "2b", 0.5, 0, 0], ["Pt", "4f", 0.25, 0.25, 0.5], ["O", "4j", 0, 0.1625, 0.5], ["O", "8p", 0.2059, 0.3699, 0]], "relaxed_in": "r²SCAN", "starting_structure": "a calculated one, made by putting other elements into a structure from the Materials Project or the Crystallography Open Database and relaxing it with the learned potential PET-OMat"}, "ground_state": {"method": "r²SCAN", "program": "our DFT code", "energy_above_hull_meV_per_atom": 0, "magnetic_order": "none"}, "notes_on_the_results": {"notes": ["Charges from +1 to −1 were calculated, in a supercell of 80 atoms whose images lie 9.7 Å apart. There, at one mean-value k-point, away from Γ, VASP relaxed eleven defect structures with PBEsol, and then, with r²SCAN, the best at each charge that the defect held. A relaxation stops, often at its first step in the second functional, once it is predicted to gain under 4 meV more in the first or 8 meV in the second, and that gain is counted. One that runs out of steps may have up to 50 meV left. The size correction (after Kumagai and Oba) uses a static permittivity of 11.8 to 18.0 by axis, from our DFT code's perturbation theory with r²SCAN. That functional gives this crystal a direct gap of only 0.31 eV, so the permittivity is a rough one, from a coarse k-mesh that avoids the points of high symmetry. Of two sites it is on the one that is lowest at a charge of +1, by 0.99 eV in PBEsol. Its other charges were started only there, and on another site its levels may differ.", "VASP then ran HSE06 on two of the defect's structures and on the perfect cell, with the atoms held. Those are the states that were stable in r²SCAN or might become so, and the hybrid hasn't tested any other charge. The valence-band top is the perfect cell's highest level, moved by HSE06's own step from its k-point to the true top, and the gap of 1.1 eV is HSE06's by our DFT code. These values leave out spin–orbit coupling, which narrows the ground state's gap by 0.04 eV. The step from the perfect cell's highest filled level to the valence-band top is 0.68 eV, by two HSE06 runs in our DFT code on r²SCAN's structures: the perfect supercell at its one k-point, and the crystal's own cell on a k-mesh. Having only one k-point shifts that level, usually downwards through the exact exchange, and counting the step from it cancels that error.", "A carrier is widely spread in the hybrid. In so small a cell its exchange with itself and the size correction then make its level too deep, so that isn't settled.", "As the Fermi level rises through the gap, the defect's charge goes from +1 to 0. (+1/0) isn't settled, and came out 0.94 eV above the valence-band top and 0.17 eV below the conduction-band bottom. No negative state was found to be stable in the gap.", "Counting from the valence-band top, the study from r²SCAN's energies, in the same gap, has (+1/0) not settled.", "At a charge of +1, it has 2 Pt at 2.11 Å and 2 Ca at 2.39 Å, where O had 2 Pt at 2.01 Å and 2 Ca at 2.31 Å. At a charge of 0, with one unpaired electron and 41% of the atoms' spin on two Pt, it has 2 Pt at 2.11 Å and 2 Ca at 2.39 Å, where O had 2 Pt at 2.01 Å and 2 Ca at 2.31 Å.", "At a charge of 0, HSE06 leaves a force of 0.8 eV/Å, net of any in the perfect cell, on an atom, so that state might gain up to some tenths of an eV by relaxing. At a charge of 0 a carrier has a wide orbital, which in so small a cell gains up to 0.14 eV too much by exchange with itself, so it may be bound that much less.", "At a charge of −1 the extra electrons spread widely from each of the search's usual starting structures that settled in PBEsol, whose conduction band lies too low. So four distorted starting structures were relaxed again at a k-point where that band lies 0.21 eV higher. None gave a settled structure with those electrons localised in the gap. A DX centre isn't ruled out.", "The remaining notes are on the crystal's structure and ground state.", "In r²SCAN, a gap as narrow as this crystal's is often half the real one, or less."]}, "run_times": {"this_property": ["Our DFT code, r²SCAN single point (10 atoms, 105 k-points): 3 s on 4 vCPUs (Intel Xeon 6975P-C).", "Our DFT code, HSE06 single point with band energies (10 atoms, 150 k-points, bands at 4 k-points): 66 s on 16 vCPUs (AMD EPYC).", "Our DFT code, r²SCAN single point with band energies (10 atoms, 150 k-points, bands at 4 k-points): 8 s on 4 vCPUs (AMD EPYC).", "Our DFT code, r²SCAN DFPT permittivity and Born charges with their ground state (10 atoms, 105 k-points): 1.8 min on 16 vCPUs (AMD EPYC).", "Our DFT code, r²SCAN DFPT Γ-point phonons with their ground state (10 atoms, 105 k-points): 8.4 min on 16 vCPUs (AMD EPYC).", "pydefect, finite-size charge corrections, 11 runs: 2 to 3 s each on 4 vCPUs, summing to 30 s.", "Our DFT code, HSE06 single point of the perfect supercell for the step to the valence-band top (80 atoms, 1 k-point): 47 s on 16 vCPUs (Intel Xeon).", "Our DFT code, HSE06 single point with band edges for the step to the valence-band top (10 atoms, 200 k-points): 50 s on 16 vCPUs (Intel Xeon).", "Its runs, timed or not, include those on the perfect crystal, and the semilocal search for the defect's structures."]}}